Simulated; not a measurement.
{"formula": "Zr5Mo", "space_group": "P4/mmm", "property": "orbital make-up of the electronic states", "method": {"name": "r²SCAN, with Löwdin's projections of the states", "program": "our DFT code", "known_error": "In our tests on 61 crystals, our DFT code and VASP agreed within 0.05 eV on a centre and 1 point on a share nine times in ten, but another choice of orbitals often changes a share by 10 to 60% of itself, and typically moves a centre by 0.1 eV, or by 0.3 for an early metal's d and 0.7 for a metal's p."}, "notes": ["Our DFT code projects the states on free atoms' orbitals, made orthogonal by Löwdin's method, and our own script averages over energy, so counts and shares are approximate.", "A shell's centre is the mean energy of the middle 80% of its filled states, over all its element's atoms, and its marks are the means around their 10% and 90% points. Its count includes its share of the bonds, so a formally empty shell has one too.", "Energies are from the Fermi level, and states are counted down to −17 eV. A shell may have gaps between its marks, so its centre is a mean and needn't be a level. Weight in a distant band can pull a mark far out, and the centre too.", "Densities of states are of both spins, and are converged to about 5%, except beside narrow peaks and in dips. Those at the Fermi level are averaged over about 0.1 eV, so beside a steep edge they take in its tail.", "The rest of the states lies in shells that aren't named, such as most elements' outer s, or in no orbital, as between the atoms. Most metals' empty p shells aren't projected on, so their neighbours' counts and shares take in part of that weight."], "structure": {"cell": {"a": 3.35, "c": 11.647}, "sites": [["Zr", "1a", 0, 0, 0], ["Zr", "2g", 0, 0, 0.3637], ["Zr", "2h", 0.5, 0.5, 0.1811], ["Mo", "1d", 0.5, 0.5, 0.5]], "relaxed_in": "r²SCAN", "starting_structure": "a calculated one from the Alexandria database"}, "values": {"filled_shells": {"Zr 4d": {"electrons_per_atom": 3.1, "centre_eV": -1.39, "lower_mark_eV": -2.8, "upper_mark_eV": -0.2}, "Mo 4d": {"electrons_per_atom": 5.4, "centre_eV": -1.58, "lower_mark_eV": -3.0, "upper_mark_eV": -0.4}}, "states_at_the_fermi_level_per_eV_per_atom": 1.5, "mean_states_per_eV_per_atom_in_ranges_from_the_fermi_level": {"−1.5 to 0 eV": 1.4, "−0.3 to 0 eV": 1.49, "0 to 0.3 eV": 1.46, "0 to 1.5 eV": 1.03}, "shares_at_the_fermi_level_percent": {"Zr 4d": 70, "Mo 4d": 17, "the rest": 14}, "states_at_the_fermi_level_per_eV_per_atom_of_its_element": {"Zr 4d": 1.25, "Mo 4d": 1.51}}, "ground_state": {"method": "r²SCAN", "program": "our DFT code", "energy_above_hull_meV_per_atom": 96, "magnetic_order": "none"}, "notes_on_the_results": {"notes": ["Within 1.5 eV of the Fermi level the density of states, per eV and atom and averaged over about 0.1 eV, is highest (1.78) at −1.15 eV. It stays above half of that from −1.48 to +0.93 eV. Within 1.5 eV of the Fermi level it is lowest (0.55) at +1.35 eV.", "The remaining notes are on the crystal's structure and ground state.", "Another structure of this formula, one from Alexandria in space group C2/m, lies 37 meV per atom below the crystal."]}, "run_times": {"this_property": ["Our DFT code, r²SCAN single point with density of states (6 atoms, 363 k-points, 2,400-point k-mesh for the density of states): 47 s on 4 vCPUs (Intel Xeon)."]}}